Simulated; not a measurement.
{"film": "amorphous Ga–Zn oxide (Ga:Zn = 1:2)", "defect": "an oxygen vacancy", "method": "Plane-wave PAW DFT in VASP 6.6.1, with the potentials In_d, Ga_d_GW, Zn, O and H, at 450 eV, in a periodic amorphous cell of about 72 metal atoms, made self-consistent at the one k-point (¼, ¼, ¼). Each run begins with a rough one in PBEsol, which in a charged cell gives a BRMIX warning, as it starts from neutral atoms. Every run is a single point at a structure that r²SCAN relaxed in our DFT code, in a cell that a learned potential had quenched. A defect's structure is a minimum from a search about one site. It needn't be the lowest there, nor its charge the stable one. The cell has one defect for about 100 O, and a uniform background cancels any charge. Its O are matched to the perfect film's by the least movement, which also names any vacant site, and a distance from the defect is from the nearest of that site and its H. r²SCAN and LAK are meta-GGAs, and HSE06 is a screened hybrid. A hyperfine coupling, as ESR or ENDOR sees it, is between the cell's one unpaired electron and a nucleus, with the atoms at rest, scalar relativity and no spin–orbit coupling. It has an isotropic (Fermi contact) part and a dipolar one, and its principal values include both. The core's polarisation is included for O, and left out for the metals. The nuclear g-factors are 5.586 for ¹H, −0.758 for ¹⁷O, 1.231 for ¹¹⁵In, 1.344 for ⁶⁹Ga and 0.350 for ⁶⁷Zn, from PySCF's table. An atom's spin is that within its own sphere, so the atoms' spins add up to less than one, and H's small sphere holds only about 37% of a neutral H atom's. The spread is the share of the atoms over which the spin lies, by the participation ratio of their spins' sizes. The pattern's standard deviation is that in field of all the ESR lines together, resolved splittings included, from the couplings of all the cell's In, Ga and H, taken as those isotopes, over all directions, at a g of 2 and in a much greater field. It isn't one line's width, and where one nucleus gives most of it, ESR may see separate lines. In, Ga and Zn count as bonded to O within 2.65, 2.35 and 2.5 Å, and to H within 2.45, 2.2 and 2.25, and H to O within 1.3.", "film's_making": "The film is modelled by 7 cubic, periodic and stoichiometric cells of 156 atoms, with no surface and no hydrogen of their own. A learned potential cooled each from a melt, at 30 K/ps from 1,900 to 700 K, at no pressure. Most compositions were cooled more slowly, but those like this one then tend to crystallise. 1 more of this film's cells was dropped for beginning to crystallise. r²SCAN relaxed the cells to zero pressure, though a cube keeps a shear stress of about 1 GPa, and aged them: it put a vacancy (neutral, and +2) or a proton at each O, or a hydride beside each metal atom, relaxed, undid that and relaxed again, and kept any form that was over 0.04 eV lower with no O–O or metal–metal bond. A wider search can still find lower ones. A sputtered or ALD film isn't made so, and its structure may differ.", "known_errors": "Such a form is almost never the stable one, and many sites have none. Of about 2,100, 99% lay over the mean of the two neighbouring charges in HSE06, and a neutral H atom by 1.7 to 3.2 eV. In eight small radicals in r²SCAN, each element's largest principal values were on average within 3% of those of PySCF with all electrons. In another, whose spin lies in a p orbital of O, r²SCAN's isotropic part there was 50% too large, and HSE06's 4%. At a Zn with spin in its d shell, the core's term that is left out can exceed the isotropic coupling. In six defects' cells in r²SCAN, four k-points moved the largest isotropic coupling by at most 3%, though in three the gap closed, so a larger cell, which wasn't tried, might not hold the electron so. LAK's and HSE06's values are at r²SCAN's structure, and would differ at their own. No second code has repeated a film.", "lab_check": "Against the largest principal values at ten nuclei, of interstitial Zn in ZnSe, H in CaF₂, muonium in MgO and the radicals ZnH, GaO and InO, HSE06's median miss was 5%, with eight within 30%, which passes our bars of 15% and three quarters. r²SCAN's was 5%, and LAK's 6%. But the only Ga and In among them, in GaO and InO, were 46 and 68% too small in HSE06, 30 and 44% in r²SCAN, and 10 and 12% in LAK. We found no measured coupling of a vacancy, or in a film.", "series": "Hyperfine couplings: oxygen vacancies in amorphous Ga–Zn oxide (Ga:Zn = 1:2)", "cell": {"name": "cell 6, site 147", "atoms_with_no_defect": "Ga24 Zn48 O84", "side_Å": 12.54, "film's_density_g/cm³": 5.14}, "charge": "+1", "metals_about_the_vacant_site_in_the_perfect_film": "GaZn2", "electrons": "one more than O²⁻, OH⁻, H⁻ and H₂ need", "spin's_spread": {"r²SCAN": 0.052, "LAK": 0.051, "HSE06": 0.045}, "atom_with_the_most_spin_in_its_sphere": {"r²SCAN": "Ga 21", "LAK": "Ga 21", "HSE06": "Ga 21"}, "nuclei,_which_are_any_H_and_the_atoms_with_the_most_spin_or_contact_density": [{"nucleus": "⁶⁹Ga of atom 21", "neighbours": "O at 1.84, 1.85 and 1.89 Å; nearest metal Zn at 2.61 Å", "from_the_defect_Å": 1.78, "in_the_perfect_film": "O at 1.81, 1.84, 1.87 and 1.88 Å; nearest metal Zn at 2.68 Å", "moved_from_there_Å": 0.16, "spin_in_s,_p_and_d": {"r²SCAN": "0.069 0.090 0.011", "LAK": "0.072 0.092 0.010", "HSE06": "0.076 0.097 0.013"}, "isotropic_coupling_MHz": {"r²SCAN": 1314, "LAK": 1376, "HSE06": 1410}, "principal_values_MHz": {"r²SCAN": [1250, 1255, 1438], "LAK": [1306, 1311, 1510], "HSE06": [1341, 1346, 1543]}}, {"nucleus": "⁶⁷Zn of atom 35", "neighbours": "O at 1.87, 1.93 and 1.94 Å; nearest metal Ga at 2.79 Å", "from_the_defect_Å": 1.6, "in_the_perfect_film": "O at 1.88, 1.93, 1.96 and 1.97 Å; nearest metal Zn at 2.82 Å", "moved_from_there_Å": 0.38, "spin_in_s,_p_and_d": {"r²SCAN": "0.022 0.045 0.020", "LAK": "0.022 0.046 0.018", "HSE06": "0.024 0.047 0.016"}, "isotropic_coupling_MHz": {"r²SCAN": 94, "LAK": 92, "HSE06": 101}, "principal_values_MHz": {"r²SCAN": [82, 86, 114], "LAK": [79, 83, 113], "HSE06": [89, 92, 121]}}, {"nucleus": "¹⁷O of atom 152", "neighbours_(and_how_many_O_each_metal_has)": "Ga at 1.83 Å (4 O), Zn at 1.87 Å (3 O), Zn at 1.97 Å (4 O)", "from_the_defect_Å": 2.94, "in_the_perfect_film": "Ga at 1.83 Å (5 O), Zn at 1.88 Å (4 O), Zn at 1.94 Å (4 O)", "moved_from_there_Å": 0.22, "spin_in_s,_p_and_d": {"r²SCAN": "0.003 0.078 0.000", "LAK": "0.003 0.075 0.000", "HSE06": "0.003 0.072 0.000"}, "isotropic_coupling_MHz": {"r²SCAN": -25.5, "HSE06": -24.0}, "principal_values_MHz": {"r²SCAN": [-10.0, -10.3, -56.2], "LAK": [-15.3, -15.7, -57.4], "HSE06": [-9.5, -9.9, -52.7]}}, {"nucleus": "¹⁷O of atom 92", "neighbours_(and_how_many_O_each_metal_has)": "Ga at 1.85 Å (3 O), Ga at 1.92 Å (4 O), Ga at 1.94 Å (4 O)", "from_the_defect_Å": 2.56, "in_the_perfect_film": "Ga at 1.84 Å (4 O), Ga at 1.89 Å (4 O), Ga at 1.95 Å (4 O)", "moved_from_there_Å": 0.24, "spin_in_s,_p_and_d": {"r²SCAN": "0.005 0.052 0.000", "LAK": "0.006 0.057 0.000", "HSE06": "0.006 0.051 0.000"}, "isotropic_coupling_MHz": {"r²SCAN": -48.6, "LAK": -50.3, "HSE06": -49.1}, "principal_values_MHz": {"r²SCAN": [-37.8, -38.1, -70.0], "LAK": [-39.3, -39.7, -71.8], "HSE06": [-38.2, -38.6, -70.4]}}, {"nucleus": "⁶⁷Zn of atom 45", "neighbours": "O at 1.92, 1.95, 2.04 and 2.10 Å; nearest metal Zn at 2.86 Å", "from_the_defect_Å": 4.84, "in_the_perfect_film": "O at 1.92, 1.95, 2.02 and 2.10 Å; nearest metal Zn at 2.85 Å", "moved_from_there_Å": 0.03, "spin_in_s,_p_and_d": {"r²SCAN": "0.001 0.002 0.003", "LAK": "0.001 0.003 0.003", "HSE06": "0.001 0.002 0.002"}, "isotropic_coupling_MHz": {"r²SCAN": 4.2, "LAK": 4.3, "HSE06": 4.7}, "principal_values_MHz": {"r²SCAN": [3.1, 3.8, 5.8], "LAK": [3.3, 3.9, 5.9], "HSE06": [3.9, 4.2, 5.9]}}, {"nucleus": "⁶⁹Ga of atom 16", "neighbours": "O at 1.83, 1.86, 1.87 and 1.91 Å; nearest metal Zn at 2.84 Å", "from_the_defect_Å": 3.62, "in_the_perfect_film": "O at 1.83, 1.88, 1.90, 1.99 and 2.28 Å; nearest metal Zn at 2.90 Å", "moved_from_there_Å": 0.18, "spin_in_s,_p_and_d": {"r²SCAN": "-0.001 -0.001 0.000", "LAK": "-0.001 -0.001 0.000", "HSE06": "-0.001 -0.001 0.000"}, "isotropic_coupling_MHz": {"r²SCAN": -17.8, "LAK": -20.2, "HSE06": -15.5}, "principal_values_MHz": {"r²SCAN": [-16.7, -17.9, -18.8], "LAK": [-19.0, -20.2, -21.4], "HSE06": [-14.7, -15.6, -16.3]}}], "ESR_pattern's_standard_deviation_mT": {"whole": {"r²SCAN": 52.6, "LAK": 55.1, "HSE06": 56.5}, "without_the_nucleus_that_adds_most": {"r²SCAN": 1.1, "LAK": 1.1, "HSE06": 1.0}}, "run_times": ["r²SCAN single point with spin, and hyperfine couplings, in VASP (155 atoms): 1,557 s on 16 vCPUs (AMD EPYC).", "LAK single point with spin, and hyperfine couplings, in VASP (155 atoms): 1,308 s on 16 vCPUs (Intel Xeon).", "HSE06 single point with spin, and hyperfine couplings, in VASP (155 atoms): 3,160 s on 32 vCPUs (AMD EPYC)."]}